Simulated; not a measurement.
{"subject": "Diffusion of C in place of N, with one N vacancy, along the Σ3 (112)[1-10] symmetric tilt boundary of TiN (rock salt)", "series": ["Vacancies, alone or with a guest, diffusing along the Σ3 (112)[1-10] symmetric tilt boundary of TiN (rock salt), in which the moving element changes", "Diffusion of C in place of N, with one N vacancy, along grain boundaries of TiN (rock salt), in which the boundary changes"], "method": "Plane-wave PAW r²SCAN, at a cutoff of 510 eV, with no spin–orbit coupling, zero-point energy, tunnelling or entropy. The periodic cell has 240 sites and one defect, 9.5 Å from its images. Its size is fixed, as are the atoms at its second boundary, 13.4 Å away. The perfect crystal's cell has 128 sites, and meshes that are about as dense. A learned potential proposed the defect's forms and the hops between them, some of several atoms at once, within about 4.5 Å of the boundary. An optimiser of ours then relaxed on r²SCAN's forces the forms that might be lowest, and the forms and saddles of the lowest routes, aiming at 0.03 eV/Å, on 4 k-points and with a Gaussian smearing of 0.25 eV. Those runs had no spin. It passed by those of the host's hops that the potential, corrected by the case's DFT results, put about 0.3 eV or more under their route's top. Hops in which atoms pass from site to site in a ring round the cell were left out. Each relaxed hop was traced from end to end, in steps that move no atom by more than about 1 Å, so a short one may have no points but its ends and its top. No frequencies were calculated. Each energy is a single point on 24 k-points, with a search for lower electronic states, extrapolated from a smearing of 0.15 eV. There the program solves a few k-points and interpolates to the rest, and the search's trials take a coarser mesh. The other methods are such single points on r²SCAN's deciding structures, on 24 k-points, scaled to their own volume of TiN: PBEsol (480 eV, lengths × 0.9931) and RPBE (480 eV, lengths × 1.01). Lengths, charges and moments are r²SCAN's. A route is a chain of hops that carries C on without end, at least partly along the named direction, and its migration barrier is its highest point over that defect's lowest form. A guest and its vacancy or extra atom travel together, within about half the cell's width, so routes on which they part are left out. Of the host's atoms only N was sent from site to site, so forms and routes with antisites weren't sought, though any that turned up count. They could raise or lower the barrier. Each migration barrier counts from the lowest state in its own cell, so where the boundary binds the mover it can have a higher one than the crystal and still carry more.", "known_errors": "In random cases without a gap, a second search, twice as hard and on another potential, changed the easiest direction's value by 0.03 eV on average (2% of the mean value), and by over 0.1 eV in 4 of 32, and the other direction's by 0.02 eV on average (1% of the mean value), and by over 0.1 eV in 3 of 32. In tests, mostly of metals' grain boundaries, a new search in a cell of about twice the area changed the easiest direction's value by 0.15 eV on average (8% of the mean value), and by over 0.1 eV in 7 of 12, and the other direction's by 0.13 eV on average (6% of the mean value), and by over 0.1 eV in 3 of 11. One ordered boundary or interface at 0 K isn't a real one, which is more disordered and has many routes.", "lab_check": "Too few measurements could be compared to pass or fail our migration barriers in conducting compounds. The mean error of r²SCAN was 1.56 eV for 3 loosely measured activation energies of guests in films of TiN (205% of their size, with all of ours too high). Such measurements disagree widely, and a film may have open gaps between its grains.", "clean_boundary": {"method": "r²SCAN", "crystal": "rock salt", "sigma": 3, "disorientation_deg": 60.0, "energy_J_m2": 2.389, "excess_volume_A": 0.42, "roomiest_hole_radius_A": 1.92, "roomiest_hole_radius_in_the_bulk_A": 1.83, "repeat_in_coincidence_cells": 1, "found_by": "A search of 555 trials on interatomic potentials, ranked by the learned PET-MAD, varied the grains' slide, the boundary's number of atoms and its repeat, at the crystal's composition. r²SCAN relaxed the lowest candidates, and this is the lowest of those that ended soundly, or the simplest that ties with it."}, "in_the_perfect_crystal": [{"defect": "C in place of N, with one N vacancy", "searched": {"PET-MAD": {"starts": 20, "forms": 5, "paths": 11}, "r²SCAN": {"forms": 4, "paths": 1}}, "forms": [{"form": "A", "C": {"neighbours_A": {"Ti": [2.05, 2.09, 2.1, 2.1, 2.11, 2.11]}, "next_atom_beyond_those_A": 2.99, "Voronoi_volume_A3": 9.2, "from_the_nearest_N_site_A": 0.0}, "emptiest_N_site_before_it_was_emptied": {"neighbours_A": {"Ti": [2.12, 2.12, 2.12, 2.12, 2.12, 2.12]}, "next_atom_beyond_those_A": 2.99, "Voronoi_volume_A3": 9.5}, "nearest_atom_to_that_site_now_A": 2.18, "C_to_that_A": 4.23, "over_the_lowest_form_eV": {"r²SCAN": 0.0}}, {"form": "B", "C": {"neighbours_A": {"Ti": [2.1, 2.1, 2.1, 2.1, 2.1, 2.1]}, "next_atom_beyond_those_A": 3.0, "Voronoi_volume_A3": 9.3, "from_the_nearest_N_site_A": 0.0}, "emptiest_N_site_before_it_was_emptied": {"neighbours_A": {"Ti": [2.12, 2.12, 2.12, 2.12, 2.12, 2.12]}, "next_atom_beyond_those_A": 2.99, "Voronoi_volume_A3": 9.5}, "nearest_atom_to_that_site_now_A": 2.18, "C_to_that_A": 5.18, "over_the_lowest_form_eV": {"r²SCAN": 0.07}}, {"form": "C", "C": {"neighbours_A": {"Ti": [2.09, 2.09, 2.1, 2.11, 2.11, 2.11]}, "next_atom_beyond_those_A": 2.99, "Voronoi_volume_A3": 9.3, "from_the_nearest_N_site_A": 0.02}, "emptiest_N_site_before_it_was_emptied": {"neighbours_A": {"Ti": [2.12, 2.12, 2.12, 2.12, 2.12, 2.12]}, "next_atom_beyond_those_A": 2.99, "Voronoi_volume_A3": 9.5}, "nearest_atom_to_that_site_now_A": 2.19, "C_to_that_A": 2.97, "over_the_lowest_form_eV": {"r²SCAN": 0.08}}], "main_hops": [{"hop": 1, "between_forms": ["C", "C"], "atoms_that_move_A": [["C", 2.96]], "C_at_the_top": {"neighbours_A": {"Ti": [1.86, 1.86]}, "next_atom_beyond_those_A": 2.43, "Voronoi_volume_A3": 10.8, "Bader_charge_e": -1.77}, "top_over_its_two_ends_eV": {"r²SCAN": [4.47, 4.47]}, "top_over_the_lowest_form_eV": {"r²SCAN": 4.55}}], "lowest_route_in_any_direction": {"hops_in_a_repeat": 7, "repeat_A": 3.0, "highest_hop": 1, "migration_barrier_eV": {"r²SCAN": 4.55, "PBEsol": 4.42, "RPBE": 4.13}}}], "at_the_boundary": [{"defect": "C in place of N, with one N vacancy", "searched": {"PET-MAD": {"starts": 107, "forms": 91, "paths": 376}, "r²SCAN": {"forms": 25, "paths": 8, "further_tops_looked_at": 13}}, "forms": [{"form": "A", "C": {"height_A": 2.78, "neighbours_A": {"Ti": [2.02, 2.03, 2.09, 2.11, 2.13, 2.14]}, "next_atom_beyond_those_A": 2.92, "Voronoi_volume_A3": 9.1, "from_the_nearest_N_site_A": 0.02, "Bader_charge_e": -1.98}, "emptiest_N_site_before_it_was_emptied": {"height_A": 1.2, "neighbours_A": {"Ti": [1.99, 2.04, 2.04, 2.17, 2.17], "N": [2.4]}, "next_atom_beyond_those_A": 2.87, "Voronoi_volume_A3": 10.1}, "nearest_atom_to_that_site_now_A": 2.05, "C_to_that_A": 4.17, "over_the_lowest_form_eV": {"r²SCAN": 0.0}}, {"form": "B", "C": {"height_A": 2.75, "neighbours_A": {"Ti": [2.0, 2.07, 2.13, 2.13, 2.14, 2.14]}, "next_atom_beyond_those_A": 2.95, "Voronoi_volume_A3": 9.3, "from_the_nearest_N_site_A": 0.05, "Bader_charge_e": -2.05}, "emptiest_N_site_before_it_was_emptied": {"height_A": 1.2, "neighbours_A": {"Ti": [1.99, 2.04, 2.04, 2.17, 2.17], "N": [2.4]}, "next_atom_beyond_those_A": 2.87, "Voronoi_volume_A3": 10.1}, "nearest_atom_to_that_site_now_A": 2.04, "C_to_that_A": 2.87, "over_the_lowest_form_eV": {"r²SCAN": 0.02}}, {"form": "C", "C": {"height_A": 2.76, "neighbours_A": {"Ti": [2.01, 2.07, 2.13, 2.13, 2.13, 2.13]}, "next_atom_beyond_those_A": 2.97, "Voronoi_volume_A3": 9.3, "from_the_nearest_N_site_A": 0.04, "Bader_charge_e": -2.0}, "emptiest_N_site_before_it_was_emptied": {"height_A": 1.2, "neighbours_A": {"Ti": [1.99, 2.04, 2.04, 2.17, 2.17], "N": [2.4]}, "next_atom_beyond_those_A": 2.87, "Voronoi_volume_A3": 10.1}, "nearest_atom_to_that_site_now_A": 2.03, "C_to_that_A": 4.64, "over_the_lowest_form_eV": {"r²SCAN": 0.07}}, {"form": "D", "C": {"height_A": 1.86, "neighbours_A": {"Ti": [2.06, 2.08, 2.09, 2.1, 2.22, 2.27]}, "next_atom_beyond_those_A": 2.9, "Voronoi_volume_A3": 9.8, "from_the_nearest_N_site_A": 0.06, "Bader_charge_e": -2.03}, "emptiest_N_site_before_it_was_emptied": {"height_A": 1.2, "neighbours_A": {"Ti": [1.99, 2.04, 2.04, 2.17, 2.17], "N": [2.4]}, "next_atom_beyond_those_A": 2.87, "Voronoi_volume_A3": 10.1}, "nearest_atom_to_that_site_now_A": 2.04, "C_to_that_A": 2.85, "over_the_lowest_form_eV": {"r²SCAN": 0.2}}, {"form": "E", "C": {"height_A": 0.01, "neighbours_A": {"Ti": [2.2, 2.22, 2.22, 2.22, 2.25, 2.29]}, "next_atom_beyond_those_A": 2.98, "Voronoi_volume_A3": 11.7, "from_the_nearest_N_site_A": 0.04, "Bader_charge_e": -1.87}, "emptiest_N_site_before_it_was_emptied": {"height_A": 1.2, "neighbours_A": {"Ti": [1.99, 2.04, 2.04, 2.17, 2.17], "N": [2.4]}, "next_atom_beyond_those_A": 2.87, "Voronoi_volume_A3": 10.1}, "nearest_atom_to_that_site_now_A": 2.04, "C_to_that_A": 5.05, "over_the_lowest_form_eV": {"r²SCAN": 0.32}}, {"form": "F", "C": {"height_A": 0.02, "neighbours_A": {"Ti": [2.2, 2.21, 2.22, 2.22, 2.26, 2.27]}, "next_atom_beyond_those_A": 2.99, "Voronoi_volume_A3": 11.8, "from_the_nearest_N_site_A": 0.05, "Bader_charge_e": -1.88}, "emptiest_N_site_before_it_was_emptied": {"height_A": 1.2, "neighbours_A": {"Ti": [1.99, 2.04, 2.04, 2.17, 2.17], "N": [2.4]}, "next_atom_beyond_those_A": 2.87, "Voronoi_volume_A3": 10.1}, "nearest_atom_to_that_site_now_A": 2.04, "C_to_that_A": 3.27, "over_the_lowest_form_eV": {"r²SCAN": 0.33}}, {"form": "G", "C": {"height_A": 0.0, "neighbours_A": {"Ti": [2.19, 2.19, 2.26, 2.26, 2.27, 2.27]}, "next_atom_beyond_those_A": 3.01, "Voronoi_volume_A3": 12.2, "from_the_nearest_N_site_A": 0.08, "Bader_charge_e": -1.91}, "emptiest_N_site_before_it_was_emptied": {"height_A": 0.0, "neighbours_A": {"Ti": [2.2, 2.2, 2.2, 2.2, 2.32, 2.32]}, "next_atom_beyond_those_A": 2.95, "Voronoi_volume_A3": 11.8}, "nearest_atom_to_that_site_now_A": 2.27, "C_to_that_A": 2.93, "over_the_lowest_form_eV": {"r²SCAN": 0.72}}, {"form": "H", "C": {"height_A": 1.12, "neighbours_A": {"Ti": [2.01, 2.07, 2.07, 2.14, 2.16], "N": [2.33]}, "next_atom_beyond_those_A": 2.93, "Voronoi_volume_A3": 10.3, "from_the_nearest_N_site_A": 0.09, "Bader_charge_e": -1.72}, "emptiest_N_site_before_it_was_emptied": {"height_A": 1.9, "neighbours_A": {"Ti": [2.05, 2.05, 2.09, 2.09, 2.2, 2.34]}, "next_atom_beyond_those_A": 2.9, "Voronoi_volume_A3": 9.8}, "nearest_atom_to_that_site_now_A": 2.16, "C_to_that_A": 2.89, "over_the_lowest_form_eV": {"r²SCAN": 1.4}}, {"form": "I", "C": {"height_A": 0.7, "neighbours_A": {"N": [1.5]}, "next_atom_beyond_those_A": 2.15, "Voronoi_volume_A3": 10.0, "from_the_nearest_N_site_A": 0.52, "Bader_charge_e": -1.12}, "emptiest_N_site_before_it_was_emptied": {"height_A": 0.0, "neighbours_A": {"Ti": [2.2, 2.2, 2.2, 2.2, 2.32, 2.32]}, "next_atom_beyond_those_A": 2.95, "Voronoi_volume_A3": 11.8}, "nearest_atom_to_that_site_now_A": 2.25, "C_to_that_A": 3.03, "over_the_lowest_form_eV": {"r²SCAN": 1.66}}], "main_hops": [{"hop": 1, "between_forms": ["one that isn't listed", "H"], "atoms_that_move_A": [["N", 2.14]], "N_at_the_top": {"height_A": 1.0, "neighbours_A": {"Ti": [1.88, 1.92, 2.1, 2.22]}, "next_atom_beyond_those_A": 2.43, "Voronoi_volume_A3": 11.6, "Bader_charge_e": -1.65}, "top_over_the_lowest_form_eV": {"r²SCAN": 3.38}}, {"hop": 2, "between_forms": ["D", "H"], "atoms_that_move_A": [["C", 2.84]], "C_at_the_top": {"height_A": 1.23, "neighbours_A": {"Ti": [1.92, 1.92]}, "next_atom_beyond_those_A": 2.21, "Voronoi_volume_A3": 11.7, "Bader_charge_e": -1.79}, "top_over_its_two_ends_eV": {"r²SCAN": [3.24, 2.04]}, "top_over_the_lowest_form_eV": {"r²SCAN": 3.44}}, {"hop": 3, "between_forms": ["F", "I"], "atoms_that_move_A": [["C", 2.99]], "C_at_the_top": {"height_A": 0.01, "neighbours_A": {"N": [1.83], "Ti": [2.05, 2.1]}, "next_atom_beyond_those_A": 2.42, "Voronoi_volume_A3": 12.4, "Bader_charge_e": -1.18}, "top_over_its_two_ends_eV": {"r²SCAN": [3.64, 2.32]}, "top_over_the_lowest_form_eV": {"r²SCAN": 3.97}}, {"hop": 4, "between_forms": ["E", "G"], "atoms_that_move_A": [["N", 3.29]], "N_at_the_top": {"height_A": 0.6, "neighbours_A": {"Ti": [1.82, 2.16, 2.25], "N": [2.35]}, "next_atom_beyond_those_A": 2.59, "Voronoi_volume_A3": 12.8, "Bader_charge_e": -1.52}, "top_over_its_two_ends_eV": {"r²SCAN": [3.69, 3.29]}, "top_over_the_lowest_form_eV": {"r²SCAN": 4.01}}], "lowest_route_along_[1-10]": {"hops_in_a_repeat": 11, "repeat_A": {"[1-10]": 2.99, "[11-1]": 0.0}, "highest_hop": 2, "migration_barrier_eV": {"r²SCAN": 3.44, "PBEsol": 3.37, "RPBE": 3.09}}, "lowest_route_along_[11-1]": {"hops_in_a_repeat": 16, "repeat_A": {"[1-10]": 0.0, "[11-1]": 7.33}, "highest_hop": 4, "migration_barrier_eV": {"r²SCAN": 4.01, "PBEsol": 4.0, "RPBE": 3.6}}}], "result": {"in the perfect crystal": {"migration_barrier_eV": {"r²SCAN": 4.55, "PBEsol": 4.42, "RPBE": 4.13}}, "along [1-10]": {"migration_barrier_eV": {"r²SCAN": 3.44, "PBEsol": 3.37, "RPBE": 3.09}}, "along [11-1]": {"migration_barrier_eV": {"r²SCAN": 4.01, "PBEsol": 4.0, "RPBE": 3.6}}, "segregation_energy_eV_negative_if_bound": {"r²SCAN": -0.43, "PBEsol": -0.43, "RPBE": -0.35}, "easiest_top_over_the_lowest_state_in_the_perfect_crystal_eV": {"r²SCAN": 3.01, "PBEsol": 2.94, "RPBE": 2.74}, "easiest_direction_less_the_perfect_crystal_eV": {"r²SCAN": -1.11, "PBEsol": -1.05, "RPBE": -1.05}, "agreement": "The methods agree on the sign. In r²SCAN, PBEsol and RPBE the migration barrier is lower along the boundary. They span 0.06 eV, or 5% of the largest.", "with_the_segregation_energy_counted": {"about": "That difference plus the segregation energy is the change in the activation energy of the flux that this defect carries, while it's dilute and in equilibrium with the perfect crystal. A strongly bound one soon fills its sites, and then gains less. Another defect may carry more.", "easiest_direction_less_the_perfect_crystal_eV": {"r²SCAN": -1.54, "PBEsol": -1.48, "RPBE": -1.39}, "agreement": "The methods agree on the sign. In r²SCAN, PBEsol and RPBE that flux has a lower activation energy along the boundary. They span 0.15 eV, or 10% of the largest."}, "log10_rates": {"about": "The common logarithm of (kT/h) exp(−E/kT), per second, with that migration barrier as E. The prefactor is assumed, and entropies and correlation are left out, so it may be off by a few powers of ten. It's for a defect that is already there.", "at_100_C": {"easiest direction": {"r²SCAN": -33.6, "PBEsol": -32.6, "RPBE": -28.8, "spread": 4.8}, "perfect crystal": {"r²SCAN": -48.6, "PBEsol": -46.8, "RPBE": -42.9, "spread": 5.7}}, "at_400_C": {"easiest direction": {"r²SCAN": -12.6, "PBEsol": -12.1, "RPBE": -10.0, "spread": 2.6}, "perfect crystal": {"r²SCAN": -20.9, "PBEsol": -19.9, "RPBE": -17.8, "spread": 3.1}}}}, "structures": {"of": "C in place of N, with one N vacancy, at the boundary, relaxed in r²SCAN", "cell_A": [[5.9852, 7.3304, 0.0], [-5.9852, 7.3304, 0.0], [0.0, 0.0, 26.7566]], "boundary_at_z_A": 13.38, "symbols": "Ti Ti Ti Ti Ti Ti Ti Ti Ti Ti Ti Ti Ti Ti Ti Ti Ti Ti Ti Ti N N N N N N N N N N N N N N N N N N N N Ti Ti Ti Ti Ti Ti Ti Ti Ti Ti Ti Ti Ti Ti Ti Ti Ti Ti Ti Ti Ti Ti Ti Ti Ti Ti Ti Ti Ti Ti Ti Ti Ti Ti Ti Ti Ti Ti Ti Ti Ti Ti Ti Ti Ti Ti Ti Ti Ti Ti Ti Ti Ti Ti Ti Ti Ti Ti Ti Ti Ti Ti Ti Ti Ti Ti Ti Ti Ti Ti Ti Ti Ti Ti Ti Ti Ti Ti Ti Ti Ti Ti Ti Ti Ti Ti Ti Ti Ti Ti Ti Ti Ti Ti Ti Ti Ti Ti Ti Ti N N N N N N N N N N N N N N N N N N N N N N N N N N N N N N N N N N N N N N N N N N N N N N N N N N N N N N N N N N N N N N N N N N N N N N N N N N N N N N N N N N N N N N N N N N N N N N N N N N C", "lowest_form_A": [[-2.24, 11.2, 0.0], [-0.75, 8.59, 1.25], [-2.24, 13.46, 1.82], [-2.24, 13.46, 24.94], [-0.75, 8.59, 25.5], [0.75, 3.87, 0.0], [2.24, 1.26, 1.25], [0.75, 6.13, 1.82], [0.75, 6.13, 24.94], [2.24, 1.26, 25.5], [0.75, 11.2, 0.0], [2.24, 8.59, 1.25], [0.75, 13.46, 1.82], [0.75, 13.46, 24.94], [2.24, 8.59, 25.5], [3.74, 11.2, 0.0], [5.24, 8.59, 1.25], [3.74, 13.46, 1.82], [3.74, 13.46, 24.94], [5.24, 8.59, 25.5], [-2.24, 7.58, 0.0], [-0.75, 12.22, 1.2], [-2.24, 9.83, 1.9], [-2.24, 9.83, 24.85], [-0.75, 12.22, 25.56], [0.75, 0.25, 0.0], [2.24, 4.88, 1.2], [0.75, 2.5, 1.9], [0.75, 2.5, 24.85], [2.24, 4.88, 25.56], [0.75, 7.58, 0.0], [2.24, 12.22, 1.2], [0.75, 9.83, 1.9], [0.75, 9.83, 24.85], [2.24, 12.22, 25.56], [3.74, 7.58, 0.0], [5.24, 12.22, 1.2], [3.74, 9.83, 1.9], [3.74, 9.83, 24.85], [5.24, 12.22, 25.56], [-0.75, 11.0, 2.78], [-2.25, 8.56, 3.7], [-0.75, 13.46, 4.49], [-2.24, 11.0, 5.41], [-0.74, 8.56, 6.27], [-2.25, 13.42, 7.12], [-0.76, 10.99, 7.96], [-2.25, 8.55, 8.9], [-0.74, 13.44, 9.69], [-2.25, 10.98, 10.61], [-0.75, 8.51, 11.56], [-2.25, 13.38, 12.14], [-0.73, 10.8, 13.37], [-2.23, 13.41, 14.62], [-0.76, 8.54, 15.2], [-2.24, 11.0, 16.17], [-0.75, 13.45, 17.07], [-2.25, 8.54, 17.86], [-0.75, 11.0, 18.79], [-2.25, 13.43, 19.63], [-0.75, 8.57, 20.49], [-2.24, 11.0, 21.34], [-0.75, 13.46, 22.26], [-2.24, 8.56, 23.06], [-0.75, 11.01, 23.97], [2.24, 3.67, 2.79], [0.75, 1.23, 3.7], [2.24, 6.13, 4.49], [0.75, 3.67, 5.42], [2.24, 1.23, 6.26], [0.75, 6.08, 7.13], [2.25, 3.64, 7.98], [0.74, 1.2, 8.91], [2.26, 6.11, 9.7], [0.74, 3.68, 10.55], [2.33, 1.15, 11.51], [0.74, 6.06, 12.13], [2.33, 3.55, 13.43], [0.75, 6.1, 14.62], [2.22, 1.22, 15.14], [0.75, 3.66, 16.1], [2.24, 6.1, 17.06], [0.75, 1.22, 17.85], [2.24, 3.68, 18.78], [0.75, 6.11, 19.64], [2.25, 1.24, 20.49], [0.75, 3.67, 21.34], [2.24, 6.13, 22.26], [0.75, 1.23, 23.06], [2.24, 3.68, 23.97], [2.24, 11.0, 2.78], [0.75, 8.56, 3.7], [2.24, 13.46, 4.49], [0.75, 10.99, 5.42], [2.24, 8.56, 6.26], [0.74, 13.42, 7.11], [2.24, 11.0, 7.96], [0.75, 8.53, 8.89], [2.24, 13.44, 9.69], [0.74, 10.98, 10.6], [2.23, 8.51, 11.59], [0.75, 13.41, 12.14], [2.23, 10.8, 13.37], [0.75, 13.4, 14.63], [2.25, 8.54, 15.2], [0.74, 11.0, 16.16], [2.24, 13.45, 17.07], [0.75, 8.54, 17.87], [2.24, 11.0, 18.79], [0.75, 13.44, 19.63], [2.24, 8.57, 20.49], [0.75, 11.0, 21.34], [2.24, 13.46, 22.26], [0.75, 8.56, 23.06], [2.25, 11.01, 23.97], [5.24, 11.0, 2.79], [3.74, 8.56, 3.7], [5.24, 13.46, 4.49], [3.74, 11.0, 5.42], [5.24, 8.56, 6.26], [3.74, 13.42, 7.12], [5.24, 10.98, 7.99], [3.74, 8.55, 8.89], [5.21, 13.45, 9.7], [3.74, 10.98, 10.61], [5.14, 8.46, 11.52], [3.74, 13.37, 12.16], [5.15, 10.87, 13.43], [3.73, 13.41, 14.64], [5.25, 8.55, 15.14], [3.73, 11.0, 16.17], [5.24, 13.43, 17.07], [3.75, 8.54, 17.86], [5.24, 11.01, 18.78], [3.74, 13.43, 19.63], [5.24, 8.57, 20.49], [3.74, 11.0, 21.34], [5.24, 13.46, 22.26], [3.74, 8.56, 23.06], [5.24, 11.01, 23.97], [-0.75, 14.65, 2.8], [-2.24, 12.24, 3.65], [-0.75, 9.78, 4.55], [-2.24, 14.66, 5.4], [-0.75, 12.23, 6.24], [-2.24, 9.76, 7.13], [-0.75, 7.33, 7.98], [-2.24, 12.2, 8.84], [-0.74, 9.76, 9.73], [-0.74, 12.16, 11.48], [-2.24, 9.78, 12.19], [-0.75, 14.43, 13.36], [-2.23, 9.8, 14.58], [-0.74, 12.17, 15.29], [-2.25, 7.36, 16.17], [-0.75, 9.76, 17.03], [-2.24, 12.22, 17.92], [-0.75, 7.34, 18.77], [-2.25, 9.78, 19.61], [-0.75, 12.23, 20.51], [-2.24, 14.67, 21.35], [-0.75, 9.79, 22.21], [-2.24, 12.24, 23.11], [-0.75, 14.65, 23.96], [2.24, 7.32, 2.8], [0.75, 4.91, 3.65], [2.24, 2.45, 4.55], [0.75, 7.32, 5.41], [2.24, 4.89, 6.25], [0.75, 2.43, 7.15], [2.24, -0.0, 7.98], [0.75, 4.87, 8.86], [2.24, 2.42, 9.75], [0.74, 0.04, 10.61], [2.23, 4.8, 11.5], [2.24, 7.09, 13.37], [0.75, 2.46, 14.37], [2.25, 4.84, 15.27], [0.75, 0.03, 16.16], [2.24, 2.43, 17.0], [0.75, 4.88, 17.91], [2.24, 0.01, 18.77], [0.75, 2.44, 19.61], [2.24, 4.9, 20.51], [0.75, 7.33, 21.35], [2.24, 2.46, 22.2], [0.75, 4.91, 23.1], [2.24, 7.32, 23.96], [2.24, 14.65, 2.8], [0.75, 12.24, 3.65], [2.25, 9.78, 4.55], [0.75, 14.66, 5.4], [2.24, 12.23, 6.24], [0.75, 9.76, 7.14], [2.24, 7.33, 7.99], [0.74, 12.2, 8.83], [2.24, 9.75, 9.73], [0.76, 7.34, 10.58], [2.23, 12.15, 11.48], [0.75, 9.78, 12.18], [2.24, 14.42, 13.38], [0.75, 9.79, 14.58], [2.24, 12.17, 15.3], [0.75, 7.36, 16.18], [2.24, 9.76, 17.03], [0.75, 12.22, 17.92], [2.24, 7.34, 18.77], [0.75, 9.77, 19.62], [2.24, 12.23, 20.51], [0.75, 14.67, 21.35], [2.24, 9.79, 22.21], [0.75, 12.24, 23.11], [2.24, 14.65, 23.96], [5.24, 14.65, 2.8], [3.74, 12.24, 3.65], [5.24, 9.78, 4.55], [3.74, 14.66, 5.4], [5.24, 12.22, 6.25], [3.74, 9.76, 7.14], [5.24, 7.33, 7.98], [3.74, 12.2, 8.83], [5.24, 9.74, 9.76], [3.73, 7.34, 10.59], [5.24, 12.12, 11.5], [3.73, 9.77, 12.19], [5.24, 14.41, 13.39], [3.73, 9.8, 14.58], [5.23, 12.17, 15.28], [3.74, 7.36, 16.17], [5.24, 9.76, 17.0], [3.74, 12.22, 17.92], [5.24, 7.34, 18.77], [3.74, 9.77, 19.61], [5.24, 12.23, 20.51], [3.74, 14.67, 21.35], [5.24, 9.79, 22.2], [3.74, 12.24, 23.11], [5.24, 14.65, 23.96], [-2.25, 7.34, 10.6]], "top_of_the_easiest_route_A": [[-2.24, 11.2, 0.0], [-0.75, 8.59, 1.25], [-2.24, 13.46, 1.82], [-2.24, 13.46, 24.94], [-0.75, 8.59, 25.5], [0.75, 3.87, 0.0], [2.24, 1.26, 1.25], [0.75, 6.13, 1.82], [0.75, 6.13, 24.94], [2.24, 1.26, 25.5], [0.75, 11.2, 0.0], [2.24, 8.59, 1.25], [0.75, 13.46, 1.82], [0.75, 13.46, 24.94], [2.24, 8.59, 25.5], [3.74, 11.2, 0.0], [5.24, 8.59, 1.25], [3.74, 13.46, 1.82], [3.74, 13.46, 24.94], [5.24, 8.59, 25.5], [-2.24, 7.58, 0.0], [-0.75, 12.22, 1.2], [-2.24, 9.83, 1.9], [-2.24, 9.83, 24.85], [-0.75, 12.22, 25.56], [0.75, 0.25, 0.0], [2.24, 4.88, 1.2], [0.75, 2.5, 1.9], [0.75, 2.5, 24.85], [2.24, 4.88, 25.56], [0.75, 7.58, 0.0], [2.24, 12.22, 1.2], [0.75, 9.83, 1.9], [0.75, 9.83, 24.85], [2.24, 12.22, 25.56], [3.74, 7.58, 0.0], [5.24, 12.22, 1.2], [3.74, 9.83, 1.9], [3.74, 9.83, 24.85], [5.24, 12.22, 25.56], [-0.75, 11.0, 2.78], [-2.25, 8.56, 3.69], [-0.76, 13.48, 4.48], [-2.26, 11.01, 5.4], [-0.77, 8.57, 6.25], [-2.27, 13.43, 7.1], [-0.77, 11.0, 7.98], [-2.26, 8.53, 8.88], [-0.76, 13.48, 9.6], [-2.4, 10.97, 10.38], [-0.69, 8.65, 11.52], [-2.17, 13.2, 12.09], [-0.58, 10.83, 13.73], [-2.21, 13.44, 14.61], [-0.71, 8.46, 15.2], [-2.23, 10.96, 16.17], [-0.73, 13.4, 17.08], [-2.21, 8.53, 17.88], [-0.72, 10.99, 18.8], [-2.22, 13.42, 19.65], [-0.73, 8.56, 20.5], [-2.23, 10.99, 21.35], [-0.74, 13.45, 22.27], [-2.23, 8.56, 23.06], [-0.74, 11.0, 23.98], [2.24, 3.67, 2.78], [0.74, 1.23, 3.69], [2.23, 6.14, 4.48], [0.72, 3.68, 5.4], [2.22, 1.24, 6.24], [0.72, 6.11, 7.11], [2.2, 3.68, 7.94], [0.73, 1.22, 8.86], [2.21, 6.13, 9.68], [0.68, 3.66, 10.58], [2.12, 1.15, 11.46], [0.7, 6.08, 12.13], [2.23, 3.54, 13.37], [0.78, 6.05, 14.63], [2.29, 1.21, 15.16], [0.78, 3.66, 16.16], [2.28, 6.09, 17.07], [0.79, 1.19, 17.88], [2.27, 3.66, 18.79], [0.77, 6.09, 19.65], [2.26, 1.23, 20.5], [0.76, 3.66, 21.35], [2.26, 6.12, 22.27], [0.76, 1.23, 23.06], [2.25, 3.67, 23.98], [2.24, 11.01, 2.78], [0.74, 8.56, 3.7], [2.23, 13.47, 4.49], [0.74, 11.01, 5.41], [2.23, 8.57, 6.26], [0.73, 13.43, 7.1], [2.2, 11.03, 7.98], [0.71, 8.57, 8.89], [2.22, 13.44, 9.69], [0.74, 10.96, 10.62], [2.28, 8.44, 11.68], [0.84, 13.46, 12.16], [2.29, 10.78, 13.39], [0.79, 13.4, 14.65], [2.28, 8.53, 15.25], [0.81, 10.98, 16.24], [2.28, 13.43, 17.09], [0.77, 8.52, 17.89], [2.28, 10.98, 18.81], [0.77, 13.42, 19.65], [2.27, 8.56, 20.51], [0.76, 10.99, 21.35], [2.26, 13.46, 22.27], [0.76, 8.55, 23.06], [2.25, 11.0, 23.98], [5.23, 11.01, 2.78], [3.73, 8.57, 3.69], [5.22, 13.46, 4.49], [3.72, 11.0, 5.41], [5.22, 8.56, 6.25], [3.72, 13.43, 7.11], [5.2, 11.0, 7.95], [3.7, 8.56, 8.88], [5.2, 13.46, 9.69], [3.7, 11.0, 10.61], [5.21, 8.47, 11.53], [3.74, 13.45, 12.14], [5.26, 10.76, 13.37], [3.78, 13.38, 14.65], [5.28, 8.57, 15.3], [3.78, 10.99, 16.18], [5.27, 13.43, 17.09], [3.77, 8.52, 17.9], [5.26, 10.98, 18.8], [3.76, 13.42, 19.65], [5.26, 8.56, 20.51], [3.76, 10.99, 21.35], [5.25, 13.46, 22.27], [3.75, 8.55, 23.06], [5.24, 11.0, 23.98], [-0.76, 14.65, 2.79], [-2.25, 12.25, 3.64], [-0.76, 9.79, 4.54], [-2.26, 14.67, 5.39], [-0.77, 12.23, 6.23], [-2.27, 9.77, 7.12], [-0.77, 7.34, 7.97], [-2.28, 12.25, 8.79], [-0.78, 9.78, 9.72], [-2.26, 7.4, 10.6], [-0.73, 14.25, 13.31], [-2.2, 9.75, 14.5], [-0.72, 12.16, 15.34], [-2.22, 7.34, 16.19], [-0.72, 9.74, 17.05], [-2.22, 12.19, 17.93], [-0.72, 7.32, 18.79], [-2.22, 9.76, 19.62], [-0.73, 12.22, 20.52], [-2.23, 14.65, 21.36], [-0.74, 9.78, 22.22], [-2.24, 12.24, 23.11], [-0.74, 14.64, 23.96], [2.24, 7.32, 2.79], [0.74, 4.91, 3.64], [2.23, 2.46, 4.54], [0.73, 7.34, 5.4], [2.22, 4.91, 6.22], [0.72, 2.44, 7.12], [2.23, 0.0, 7.96], [0.7, 4.9, 8.82], [2.17, 2.4, 9.7], [0.72, 0.0, 10.56], [2.12, 4.86, 11.39], [0.74, 2.45, 12.17], [2.27, 7.08, 13.33], [0.78, 2.44, 14.58], [2.29, 4.82, 15.27], [0.79, 0.01, 16.19], [2.28, 2.41, 17.02], [0.78, 4.87, 17.93], [2.27, -0.0, 18.79], [0.77, 2.43, 19.63], [2.26, 4.89, 20.52], [0.76, 7.32, 21.36], [2.26, 2.45, 22.21], [0.76, 4.91, 23.11], [2.25, 7.31, 23.96], [2.24, 14.65, 2.8], [0.74, 12.25, 3.65], [2.23, 9.79, 4.54], [0.73, 14.66, 5.39], [2.23, 12.24, 6.23], [0.73, 9.78, 7.13], [2.21, 7.35, 7.97], [0.72, 12.22, 8.84], [2.21, 9.79, 9.73], [0.73, 7.38, 10.6], [2.25, 12.17, 11.48], [0.83, 9.76, 12.22], [2.24, 14.43, 13.38], [0.85, 9.73, 14.65], [2.28, 12.16, 15.32], [0.78, 7.32, 16.2], [2.29, 9.74, 17.06], [0.78, 12.2, 17.95], [2.27, 7.32, 18.79], [0.77, 9.76, 19.63], [2.26, 12.22, 20.53], [0.76, 14.66, 21.36], [2.26, 9.78, 22.22], [0.76, 12.24, 23.11], [2.25, 14.64, 23.96], [5.23, 14.65, 2.8], [3.73, 12.24, 3.65], [5.22, 9.79, 4.54], [3.72, 14.67, 5.4], [5.22, 12.24, 6.24], [3.71, 9.78, 7.14], [5.2, 7.35, 7.96], [3.72, 12.22, 8.83], [5.2, 9.75, 9.72], [3.72, 7.31, 10.58], [5.2, 12.17, 11.47], [3.75, 9.75, 12.18], [5.25, 14.42, 13.42], [3.79, 9.77, 14.6], [5.27, 12.16, 15.3], [3.78, 7.32, 16.19], [5.27, 9.74, 17.04], [3.77, 12.2, 17.94], [5.27, 7.32, 18.79], [3.77, 9.76, 19.63], [5.26, 12.22, 20.52], [3.76, 14.66, 21.36], [5.25, 9.78, 22.22], [3.75, 12.24, 23.11], [5.24, 14.64, 23.96], [-1.65, 11.05, 12.15]]}, "run_times": ["search for forms and paths on the learned potential PET-MAD (239 atoms): 3,099 s on 16 vCPUs (Intel Xeon).", "r²SCAN relaxations of forms, paths and saddles in the DFT code, 12 runs (239 atoms): 17 to 176 s each on one H100.", "force constants on the learned potential PET-MAD, from which DFT's optimiser starts, 10 runs (239 atoms): 72 to 616 s each on 8 vCPUs (AMD EPYC, Intel Xeon).", "search for forms and paths on the learned potential PET-MAD, 10 runs (127 to 239 atoms): 4 to 847 s each on 8 vCPUs (AMD EPYC, Intel Xeon).", "r²SCAN single point, with a search for lower electronic states, in the DFT code, 17 runs (127 to 239 atoms): 30 to 149 s each on one H100.", "PBEsol stresses of the perfect crystal, for its lattice, in the DFT code (2 atoms): 5 s on 16 vCPUs (AMD EPYC).", "PBEsol single point, with a search for lower electronic states, in the DFT code, 8 runs (127 to 239 atoms): 20 to 41 s each on one H100.", "RPBE stresses of the perfect crystal, for its lattice, in the DFT code (2 atoms): 5 s on 16 vCPUs (AMD EPYC).", "RPBE single point, with a search for lower electronic states, in the DFT code, 8 runs (127 to 239 atoms): 19 to 40 s each on one H100.", "r²SCAN single point, with a search for lower electronic states, in the DFT code, in which at least one calculation stopped for want of memory (240 atoms): 1,612 s on 16 vCPUs (AMD EPYC).", "r²SCAN single point, with a search for lower electronic states, in the DFT code (240 atoms): 59 s on one H200.", "PBEsol single point, with a search for lower electronic states, in the DFT code, 2 runs (128 to 240 atoms): 151 to 1,224 s each on 16 vCPUs (AMD EPYC).", "RPBE single point, with a search for lower electronic states, in the DFT code, 2 runs (128 to 240 atoms): 141 to 1,173 s each on 16 vCPUs (AMD EPYC).", "r²SCAN relaxations of forms, paths and saddles in the DFT code, 4 runs (127 atoms): 417 to 727 s each on 8 vCPUs (AMD EPYC 9755).", "r²SCAN single point, with a search for lower electronic states, in the DFT code (128 atoms): 316 s on 16 vCPUs (AMD EPYC)."]}